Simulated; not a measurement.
{"material": "Sc₅Si₃ on AlN(0001)", "family": "contacts to nitride semiconductors", "design": {"semiconductor": "AlN", "face": "(0001)", "contact": "Sc5Si3"}, "name": "Sc₅Si₃ on AlN(0001)", "semiconductor": "AlN", "semiconductor_face": "(0001)", "contact": "Sc5Si3", "contact_structure": "Mn₅Si₃ type", "contact_space_group": "P6_3/mcm", "spin": "none, so any magnetic order is left out", "terminating_element": null, "segregated_element": null, "method": "Periodic cells of alternating semiconductor and contact, each with two interfaces and its own orientation of the contact, which takes the strain. The learned potential PET-MAD chose each cell's endings and arrangement. Our DFT code then relaxed all but the semiconductor's middle in r²SCAN (PAW, 480 eV). A barrier joins r²SCAN's Fermi level to the bulk's HSE06 band edges through the electrostatic potential in that middle, with spin–orbit coupling in the valence edge. It is the named face's, and the interface energy is the mean of that face's and the opposite one's. The interface energy is against the bulk semiconductor and the strained contact, whose strain energy is the learned potential's, at the chemical potentials given, which are in the middle of any range that is left free, and against the pure element for any added atoms. That with no reservoir has each cell at the potentials that favour it least, of those that the two crystals allow. A relaxation has settled once its forces are under 0.12 eV/Å and the next step promises under 0.03 eV, or once they are under 0.35 eV/Å and two steps have gained under 0.03 eV.", "check_against_measurements": {"summary": "This method failed its comparison with measurements on such contacts. Against published electron barriers of 13 contacts on GaN and AlN, it was 1.16 eV off (root mean square), though studies of n-type and p-type layers differ by more than that among themselves. Within one study, the difference between two contacts was 1.00 eV off, which is worse than the 0.42 eV of predicting none. AlGaN₂, BN, most compounds and interface energies are unchecked. That comparison came before the search was made to favour stoichiometric faces, and a rerun of most of its cases was still worse than predicting none. The calculated gaps of GaN and AlN are 3.15 and 5.61 eV, against a measured 3.43 (Liu et al., MRS Proceedings) and 6.02 (Physical Review B 82, 075208, 2010). So these values are this method's, and aren't known to be a real contact's.", "properties": {}}, "notes": ["with one cell, the barrier is that of the arrangement found, and another search could give a different one", "on this polar face the barrier is rough, as the potential's slope in the semiconductor's middle is followed in a straight line to the face", "every interface is clean and at 0 K; the search lets the outer 3 to 4 Å of each crystal mix, which for a reactive metal can take up most or all of the contact, as that may be only 11 Å thick", "the search is short and can miss the lowest arrangement, and the barriers have no image lowering or band bending", "the k-mesh is shifted to leave out the zone's centre, so states at a band's very edge aren't sampled; a negative barrier means that the Fermi level lies in the band, and its size is rough", "VASP supplied the band edges' small steps from the k-mesh to the true extrema, and the spin–orbit shift", "in choosing the cells, any more or less N than a stoichiometric face has was priced at whichever end of the semiconductor's range of chemical potentials favours it least", "the search could add or remove outer atoms, so the element that meets the contact needn't be the one that usually ends this face"], "electron_barrier_eV": 2.14, "hole_barrier_eV": 3.47, "hse06_band_gap_eV": 5.61, "interface_energy_J_per_m2": 1.61, "interface_energy_with_no_reservoir_J_per_m2": 1.82, "values_are": "means over the cells", "cells_without_a_result": 0, "barrier_standard_error_eV": 0.27, "barrier_standard_error_is": "from the 0.27 eV by which such a contact's cells usually scatter", "chemical_potentials_against_the_elements_eV": {"Al": -1.63, "N": -1.63, "Sc": -0.67, "Si": -1.11}, "cells": [{"contact_face": "(0001)", "contact_strains_percent": [4.2, 4.2], "area_angstrom2": 58.5, "formula": "Al63N63Sc24Si13", "electron_barrier_eV": 2.14, "hole_barrier_eV": 3.47, "interface_energy_J_per_m2": 1.61, "rough_electron_barrier_at_the_opposite_face_eV": 1.53, "k_mesh": [4, 4, 1], "largest_force_eV_per_angstrom": 0.071, "relaxation_settled": true, "thickest_mixed_layer_angstrom": 0.0, "contact_atoms": 37, "contact_atoms_over_3.6_angstrom_from_the_semiconductors": 23, "structure_from_the_learned_potential": {"lattice_angstrom": [[-1.553, 8.069, 0.0], [-6.212, -5.38, 0.0], [-0.108, 1.867, 35.352]], "species": ["Sc", "Si", "Sc", "Sc", "Si", "Si", "Si", "Sc", "Sc", "Sc", "Sc", "Sc", "Sc", "N", "N", "N", "N", "N", "N", "N", "Al", "Al", "Al", "Al", "Al", "Al", "Al", "N", "N", "N", "N", "N", "N", "N", "Al", "Al", "Al", "Al", "Al", "Al", "Al", "N", "N", "N", "N", "N", "N", "N", "Al", "Al", "Al", "Al", "Al", "Al", "Al", "N", "N", "N", "N", "N", "N", "N", "Al", "Al", "Al", "Al", "Al", "Al", "Al", "N", "N", "N", "N", "N", "N", "N", "Al", "Al", "Al", "Al", "Al", "Al", "Al", "N", "N", "N", "N", "N", "N", "N", "Al", "Al", "Al", "Al", "Al", "Al", "Al", "N", "N", "N", "N", "N", "N", "N", "Al", "Al", "Al", "Al", "Al", "Al", "Al", "N", "N", "N", "N", "N", "N", "N", "Al", "Al", "Al", "Al", "Al", "Al", "Al", "N", "N", "N", "N", "N", "N", "N", "Al", "Al", "Al", "Al", "Al", "Al", "Al", "Si", "Si", "Si", "Sc", "Sc", "Sc", "Sc", "Sc", "Si", "Si", "Si", "Sc", "Sc", "Sc", "Sc", "Sc", "Sc", "Sc", "Si", "Si", "Si", "Sc", "Sc", "Sc"], "cartesian_positions_angstrom": [[-2.669, 5.171, -14.635], [-6.307, 0.485, -14.654], [-3.36, -0.262, -14.612], [-6.2, -5.078, -14.591], [-1.917, 2.289, -14.375], [-3.917, -3.018, -14.188], [-4.935, 1.271, -12.962], [-6.157, -1.69, -12.708], [-3.231, 3.41, -12.152], [-1.395, 6.283, -11.983], [-1.64, 0.867, -11.956], [-6.142, 3.551, -11.941], [-3.018, -1.791, -11.875], [-1.612, 2.628, -10.439], [-4.629, -2.67, -10.43], [-7.725, 2.7, -10.382], [-3.1, 5.395, -10.374], [-6.294, -0.023, -10.323], [-3.028, -0.063, -10.319], [-4.652, 2.769, -10.263], [-4.7, -0.857, -9.72], [-6.208, -3.54, -9.703], [-1.575, 4.419, -9.68], [-3.164, 1.749, -9.659], [-6.156, 1.77, -9.65], [-1.49, -0.901, -9.586], [-4.633, 4.512, -9.588], [-6.21, -3.577, -7.835], [-4.664, -0.893, -7.833], [-1.573, 4.457, -7.806], [-3.112, 1.78, -7.796], [-6.207, 1.792, -7.789], [-1.528, -0.902, -7.752], [-4.66, 4.507, -7.75], [-6.222, -0.011, -7.182], [-3.112, -0.01, -7.168], [-1.56, 2.676, -7.167], [-4.67, -2.671, -7.164], [-7.747, 2.702, -7.157], [-4.657, 2.691, -7.157], [-3.094, 5.374, -7.132], [-4.665, -2.686, -5.291], [-6.215, -0.004, -5.301], [-3.11, -0.005, -5.292], [-4.658, 2.689, -5.285], [0.005, 0.006, -5.286], [-1.553, 2.684, -5.293], [-3.101, 5.378, -5.27], [-6.212, -3.585, -4.662], [-1.55, 4.478, -4.664], [-4.662, -0.895, -4.667], [-6.211, 1.79, -4.669], [-1.552, -0.894, -4.666], [-3.107, 1.79, -4.667], [-4.662, 4.484, -4.666], [-6.212, -3.586, -2.781], [-1.553, 4.483, -2.781], [-4.659, -0.897, -2.781], [-6.212, 1.793, -2.781], [-1.553, -0.897, -2.781], [-3.106, 1.793, -2.781], [-4.659, 4.483, -2.781], [-4.659, -2.69, -2.193], [-6.212, 0.0, -2.193], [-3.106, 0.0, -2.193], [-4.659, 2.69, -2.193], [0.0, 0.0, -2.193], [-1.553, 2.69, -2.193], [-3.106, 5.38, -2.193], [-4.659, -2.69, -0.294], [-6.212, 0.0, -0.294], [-3.106, 0.0, -0.294], [-4.659, 2.69, -0.294], [0.0, 0.0, -0.294], [-1.553, 2.69, -0.294], [-3.106, 5.38, -0.294], [-6.212, -3.586, 0.294], [-1.553, 4.483, 0.294], [-4.659, -0.897, 0.294], [-6.212, 1.793, 0.294], [-1.553, -0.897, 0.294], [-3.106, 1.793, 0.294], [-4.659, 4.483, 0.294], [-6.212, -3.586, 2.193], [-1.553, 4.483, 2.193], [-4.659, -0.897, 2.193], [-6.212, 1.793, 2.193], [-1.553, -0.897, 2.193], [-3.106, 1.793, 2.193], [-4.659, 4.483, 2.193], [-4.659, -2.69, 2.781], [-6.212, 0.0, 2.781], [-3.106, 0.0, 2.781], [-4.659, 2.69, 2.781], [0.0, 0.0, 2.781], [-1.553, 2.69, 2.781], [-3.106, 5.38, 2.781], [-4.668, -2.687, 4.698], [-6.212, 0.0, 4.692], [-3.102, -0.002, 4.693], [-4.656, 2.681, 4.698], [-0.001, 0.005, 4.693], [-1.557, 2.687, 4.693], [-3.1, 5.387, 4.698], [-6.223, -3.587, 5.266], [-1.548, 4.477, 5.254], [-4.656, -0.888, 5.254], [-6.22, 1.792, 5.254], [-1.549, -0.886, 5.266], [-3.099, 1.785, 5.266], [-4.659, 4.484, 5.23], [-4.658, 4.484, 7.129], [-1.543, 4.472, 7.176], [-4.652, -0.881, 7.176], [-6.226, 1.792, 7.176], [-3.095, 1.774, 7.204], [-1.541, -0.876, 7.205], [-6.233, -3.584, 7.204], [-4.66, 2.693, 7.672], [-4.655, -2.687, 7.673], [-3.106, 5.378, 7.674], [-6.212, 0.001, 7.727], [-1.568, 2.699, 7.771], [-7.75, 2.701, 7.772], [-3.105, -0.015, 7.773], [-4.654, 2.707, 9.563], [-4.646, -2.699, 9.564], [-3.122, 5.377, 9.566], [-6.212, -0.0, 9.67], [-1.6, 2.727, 9.773], [-3.114, -0.057, 9.778], [-7.709, 2.714, 9.776], [-4.659, 4.484, 10.125], [-6.197, -3.508, 10.255], [-1.495, -0.947, 10.258], [-3.179, 1.771, 10.26], [-6.117, 1.777, 10.248], [-1.587, 4.574, 10.254], [-4.721, -0.968, 10.253], [-5.332, -2.456, 12.524], [-2.568, 5.846, 12.53], [-4.526, 1.992, 12.529], [-7.483, 2.909, 12.681], [-3.055, -0.354, 12.684], [-1.885, 2.826, 12.69], [-6.211, -0.001, 13.53], [-4.661, 4.482, 13.731], [-6.293, 2.552, 15.244], [-3.961, -1.203, 15.25], [-2.17, 4.036, 15.252], [-6.2, -3.116, 15.284], [-3.509, 1.574, 15.286], [-2.713, 6.94, 15.281], [-6.216, 0.01, 16.622], [-4.657, 4.476, 16.73], [-7.39, 2.91, 18.044], [-3.105, -0.444, 18.062], [-4.59, 1.946, 18.131], [-2.506, 5.828, 18.091], [-5.347, -2.408, 18.091], [-1.955, 2.944, 18.112], [-6.155, -0.102, 19.503], [-4.678, 4.531, 19.831]]}, "structure_relaxed_in_r2scan": {"lattice_angstrom": [[-1.553, 8.069, 0.0], [-6.212, -5.38, 0.0], [-0.082, 1.844, 35.317]], "species": ["Sc", "Si", "Sc", "Sc", "Si", "Si", "Si", "Sc", "Sc", "Sc", "Sc", "Sc", "Sc", "N", "N", "N", "N", "N", "N", "N", "Al", "Al", "Al", "Al", "Al", "Al", "Al", "N", "N", "N", "N", "N", "N", "N", "Al", "Al", "Al", "Al", "Al", "Al", "Al", "N", "N", "N", "N", "N", "N", "N", "Al", "Al", "Al", "Al", "Al", "Al", "Al", "N", "N", "N", "N", "N", "N", "N", "Al", "Al", "Al", "Al", "Al", "Al", "Al", "N", "N", "N", "N", "N", "N", "N", "Al", "Al", "Al", "Al", "Al", "Al", "Al", "N", "N", "N", "N", "N", "N", "N", "Al", "Al", "Al", "Al", "Al", "Al", "Al", "N", "N", "N", "N", "N", "N", "N", "Al", "Al", "Al", "Al", "Al", "Al", "Al", "N", "N", "N", "N", "N", "N", "N", "Al", "Al", "Al", "Al", "Al", "Al", "Al", "N", "N", "N", "N", "N", "N", "N", "Al", "Al", "Al", "Al", "Al", "Al", "Al", "Si", "Si", "Si", "Sc", "Sc", "Sc", "Sc", "Sc", "Si", "Si", "Si", "Sc", "Sc", "Sc", "Sc", "Sc", "Sc", "Sc", "Si", "Si", "Si", "Sc", "Sc", "Sc"], "cartesian_positions_angstrom": [[-2.674, 5.178, -14.597], [-6.304, 0.512, -14.562], [-3.367, -0.268, -14.607], [-6.236, -5.02, -14.581], [-1.948, 2.313, -14.373], [-3.94, -3.0, -14.196], [-4.857, 1.202, -12.87], [-6.172, -1.745, -12.701], [-3.236, 3.421, -12.078], [-1.369, 6.31, -11.979], [-1.67, 0.862, -11.966], [-6.102, 3.536, -11.959], [-2.991, -1.863, -11.895], [-1.613, 2.643, -10.376], [-4.645, -2.667, -10.368], [-7.734, 2.689, -10.316], [-3.095, 5.401, -10.29], [-6.29, -0.02, -10.244], [-3.031, -0.052, -10.238], [-4.647, 2.761, -10.182], [-4.692, -0.859, -9.719], [-6.213, -3.547, -9.712], [-1.574, 4.429, -9.666], [-3.154, 1.75, -9.637], [-6.164, 1.774, -9.641], [-1.495, -0.902, -9.58], [-4.646, 4.518, -9.6], [-6.211, -3.577, -7.804], [-4.664, -0.893, -7.794], [-1.574, 4.457, -7.763], [-3.106, 1.782, -7.75], [-6.209, 1.794, -7.75], [-1.527, -0.901, -7.715], [-4.663, 4.512, -7.725], [-6.222, -0.01, -7.192], [-3.111, -0.012, -7.176], [-1.555, 2.676, -7.168], [-4.671, -2.67, -7.173], [-7.747, 2.704, -7.164], [-4.657, 2.697, -7.172], [-3.097, 5.376, -7.141], [-4.666, -2.686, -5.275], [-6.215, -0.002, -5.284], [-3.109, -0.004, -5.275], [-4.657, 2.692, -5.273], [0.005, 0.009, -5.27], [-1.551, 2.683, -5.273], [-3.102, 5.378, -5.255], [-6.211, -3.584, -4.672], [-1.55, 4.479, -4.677], [-4.663, -0.894, -4.68], [-6.21, 1.792, -4.683], [-1.551, -0.894, -4.68], [-3.107, 1.79, -4.681], [-4.662, 4.484, -4.679], [-6.212, -3.586, -2.781], [-1.553, 4.483, -2.781], [-4.659, -0.897, -2.781], [-6.212, 1.793, -2.781], [-1.553, -0.897, -2.781], [-3.106, 1.793, -2.781], [-4.659, 4.483, -2.781], [-4.659, -2.69, -2.193], [-6.212, 0.0, -2.193], [-3.106, 0.0, -2.193], [-4.659, 2.69, -2.193], [0.0, 0.0, -2.193], [-1.553, 2.69, -2.193], [-3.106, 5.38, -2.193], [-4.659, -2.69, -0.294], [-6.212, 0.0, -0.294], [-3.106, 0.0, -0.294], [-4.659, 2.69, -0.294], [0.0, 0.0, -0.294], [-1.553, 2.69, -0.294], [-3.106, 5.38, -0.294], [-6.212, -3.586, 0.294], [-1.553, 4.483, 0.294], [-4.659, -0.897, 0.294], [-6.212, 1.793, 0.294], [-1.553, -0.897, 0.294], [-3.106, 1.793, 0.294], [-4.659, 4.483, 0.294], [-6.212, -3.586, 2.193], [-1.553, 4.483, 2.193], [-4.659, -0.897, 2.193], [-6.212, 1.793, 2.193], [-1.553, -0.897, 2.193], [-3.106, 1.793, 2.193], [-4.659, 4.483, 2.193], [-4.659, -2.69, 2.781], [-6.212, 0.0, 2.781], [-3.106, 0.0, 2.781], [-4.659, 2.69, 2.781], [0.0, 0.0, 2.781], [-1.553, 2.69, 2.781], [-3.106, 5.38, 2.781], [-4.668, -2.69, 4.678], [-6.212, -0.0, 4.678], [-3.102, -0.002, 4.679], [-4.654, 2.682, 4.679], [0.0, 0.005, 4.679], [-1.557, 2.687, 4.679], [-3.101, 5.387, 4.679], [-6.222, -3.586, 5.284], [-1.552, 4.478, 5.269], [-4.655, -0.893, 5.268], [-6.216, 1.794, 5.268], [-1.548, -0.887, 5.283], [-3.1, 1.785, 5.284], [-4.659, 4.483, 5.246], [-4.66, 4.484, 7.12], [-1.551, 4.476, 7.164], [-4.654, -0.892, 7.163], [-6.218, 1.795, 7.163], [-3.096, 1.776, 7.192], [-1.542, -0.879, 7.19], [-6.231, -3.584, 7.193], [-4.656, 2.699, 7.725], [-4.652, -2.696, 7.729], [-3.115, 5.378, 7.724], [-6.211, 0.001, 7.746], [-1.568, 2.702, 7.808], [-7.746, 2.698, 7.804], [-3.108, -0.02, 7.804], [-4.64, 2.712, 9.588], [-4.65, -2.715, 9.594], [-3.132, 5.387, 9.586], [-6.211, 0.002, 9.647], [-1.601, 2.742, 9.755], [-3.127, -0.068, 9.745], [-7.696, 2.706, 9.745], [-4.655, 4.484, 10.273], [-6.221, -3.523, 10.312], [-1.492, -0.917, 10.304], [-3.159, 1.748, 10.307], [-6.106, 1.772, 10.272], [-1.585, 4.59, 10.269], [-4.733, -0.974, 10.276], [-5.339, -2.456, 12.558], [-2.56, 5.837, 12.533], [-4.532, 1.964, 12.538], [-7.506, 2.913, 12.687], [-3.039, -0.335, 12.679], [-1.878, 2.788, 12.673], [-6.227, -0.004, 13.506], [-4.654, 4.471, 13.718], [-6.285, 2.534, 15.202], [-3.985, -1.238, 15.208], [-2.181, 4.053, 15.224], [-6.202, -3.14, 15.28], [-3.517, 1.578, 15.288], [-2.717, 6.92, 15.286], [-6.215, -0.003, 16.58], [-4.66, 4.47, 16.692], [-7.389, 2.909, 18.028], [-3.095, -0.455, 18.048], [-4.57, 1.926, 18.091], [-2.489, 5.809, 18.085], [-5.337, -2.408, 18.051], [-1.954, 2.923, 18.065], [-6.157, -0.092, 19.451], [-4.688, 4.51, 19.81]]}}], "notes_on_the_results": {"notes": ["the search could add or remove atoms at the chemical potentials given, as if from a reservoir, and the interface energy includes what that gained; had the two crystals been their only source, with pure elements left over, the same cells would give 1.82 J/m², or less if those elements reacted in turn"]}, "run_times": ["structure search with the learned potential PET-MAD (163 atoms): 942 s on 16 vCPUs (AMD EPYC).", "r²SCAN relaxation in our DFT code (163 atoms): 181 s on 16 vCPUs (AMD EPYC).", "r²SCAN single point in our DFT code (163 atoms): 488 s on 16 vCPUs (AMD EPYC)."]}